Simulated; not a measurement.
{"property": "XPS core-level shifts at a defect", "host": "crystalline InGaZnO₄, with Ga and Zn ordered in rows", "formula": "InGaZnO4", "space_group": "P2/m", "defect": "Pt on a site of Ga", "symbol": "Pt_Ga(+1)", "charge": 1, "series": ["Core-level shifts of the host's atoms around a guest on a site of Ga in crystalline InGaZnO₄, with Ga and Zn ordered in rows"], "method": "Every value is calculated by DFT, and not measured, in the plane-wave PAW program VASP 6.6.1. The cell has 168 sites, on a lattice from r²SCAN in our DFT code, with one mean-value k-point, a cutoff of 410 eV, a finer grid for the density than usual and the PAW files Ga_d_GW, In_d, O, Pt and Zn. The start is the lowest state of this charge in an earlier search of many sites, shapes and spins, in r²SCAN and HSE06. Its relaxation is in the meta-GGA r²SCAN, as a closed shell. That state's bonds, charges and core levels are used to choose at most three atoms, within 5.5 Å of the defect. On that structure, r²SCAN, the screened hybrid HSE06 and the GGA PBEsol give each one's binding energy as the difference of two total energies (ΔSCF), without and with a whole core hole. Its electron leaves the cell, the valence electrons relax, and the atoms and the other core electrons are held. The hole has no spin, and there is no spin–orbit coupling. Such an energy holds a constant of the PAW file, so only its shift is given, from a reference in the same supercell. Our own code aligns each cell with the perfect one by its far atoms' core levels, and takes out the potential of a charged defect's images, as Kumagai and Oba's point charges (Phys. Rev. B 89, 195205) in the crystal's calculated static permittivity. Bader charges are from critic2, with the smooth valence density summed in the whole density's basins, so they can differ from all-electron ones. The warm-ups start from neutral atoms' density, which in a charged cell draws a harmless warning from VASP's mixer (BRMIX).", "definitions": "A positive shift is to a higher binding energy. It's that between two peaks of one sample, with one Fermi level, in the limit of few defects. A defect that moves the Fermi level also moves all the peaks together, which isn't counted. A charged defect's own potential is counted, with no screening by free carriers or by a nearby defect of the other sign. The initial-state part is from the Kohn–Sham core level in the ground state, and the screening part is the rest, which is negative where the electrons screen the hole better than at the reference. The final state is the one that an SCF with a closed shell reached, and there are no satellites, widths or intensities. Few atoms lie beside a dilute defect, so a shift doesn't show that its peak could be seen. A small v is a vacancy.", "lab_check": "This method missed its lab check, whose mark was a mean miss of 25%. On 36 shifts of a host's atom with one or two known bonds changed, r²SCAN's mean miss was 0.63 eV, or 56% of the measured shifts' mean size (59% in HSE06 and 52% in PBEsol). Of the 34 that were measured at 0.3 eV or more, it gave 33 the right sign and 1 almost no shift, but it gave the smaller shift of Si–H in silicon the wrong sign. All are lines of O, C, Si, Ge or As, so no metal's line was checked, and none was measured at a lone defect in a bulk crystal. They are of the same bond at a surface, at an interface or in a film, where its strain, screening and charge differ. Our shift was too large in 13 of the 14 where our defect was charged (mostly O–H), and too small in 15 of the 22 where it was neutral. On 6 shifts between two forms of a guest, mostly in heavily doped or implanted samples, r²SCAN's mean miss was 2.55 eV (89%), with every sign right. Most of that miss is from two shifts in SiO₂ between forms of opposite charge, which it made about 2.5 times too large.", "known_error": "In our tests in r²SCAN, a cell about twice as large moved 35 shifts at 16 charged defects by a mean 0.02 eV (1.5% of their mean size) and at most 0.08, and 12 shifts at 6 neutral ones by a mean 0.04 eV (6%) and at most 0.15, at a deep defect in silicon. A cutoff of 600 eV with harder PAW files for the light elements moved 20 shifts by a mean 0.01 eV (0.7%). Like atoms' core levels in the perfect cells differ by up to 0.04 eV, and mostly by under 0.01, so a shift of under 0.1 eV means little. Searching 47 defects again, with three times the random moves, found a state that was over 0.1 eV lower at 5 of their 154 stable charges (3%), all in oxides.", "lines": [{"line": "Pt 4f", "atom": "Pt1", "which": "the defect's own Pt", "neighbours_in_r²SCAN": "5 O at 1.97 to 2.05 Å", "Bader_charge_in_r²SCAN_e": 1.4, "against": "the line of Pt_Ga(-1) in the same crystal", "no_value": {"r²SCAN": "With the core hole, a level was partly filled."}}, {"line": "O 1s", "atom": "O2", "which": "the O whose bonds the defect changes most, or one of several such, which is on or near a site of its own, 2.0 Å from the nearest part of the defect", "neighbours_in_r²SCAN": "1 Pt at 1.97 Å, 2 Zn at 2.03 to 2.06 Å and 1 Ga at 2.19 Å", "Bader_charge_in_r²SCAN_e": -1.0, "against": "the line of O on the same kind of site in the perfect crystal", "no_value": {"r²SCAN": "With the core hole, the electrons didn't pass our tests of convergence."}}, {"line": "Ga 2p", "atom": "Ga11", "which": "of the Ga at and around the defect, the one with the largest initial-state shift, which is on or near a site of its own, 3.2 Å from the nearest part of the defect", "neighbours_in_r²SCAN": "5 O at 1.89 to 2.19 Å", "Bader_charge_in_r²SCAN_e": 1.91, "against": "the line of Ga in the perfect crystal", "shift_eV": {"r²SCAN": 0.6, "HSE06": 0.67, "PBEsol": 0.54}, "agreement_between_methods": "The three methods agree on the sign. They span 0.13 eV, or 22% of their mean size.", "parts_in_r²SCAN_eV": {"initial_state": 0.67, "screening": -0.07}, "alignment_and_images_included_in_r²SCAN_eV": 0.31, "reference_sites_in_r²SCAN": [{"neighbours": "5 O at 1.88 to 2.15 Å", "Bader_charge_e": 1.93}]}], "structure_in_r²SCAN": {"shape": "One Pt lies on a 5-fold site of Ga, with 5 O at 1.97 to 2.05 Å.", "largest_force_eV_per_Å": 0.02, "triplet_above_the_closed_shell_at_this_structure_and_k_point_eV": 0.28, "nearest_and_most_shifted_atoms": {"columns": "atom, x, y and z (Å from the defect's middle), Bader charge (e), and initial-state shift (eV; Ga 2p, O 1s, Pt 4f and Zn 2p) from its own site in the perfect crystal, or for one of the defect's own atoms from its reference", "rows": ["Pt1 0.000 0.000 0.000 +1.40 +3.66", "O2 1.660 1.042 -0.224 -1.00 +1.73", "O3 0.342 -1.954 -0.141 -1.12 +0.97", "O4 0.074 0.061 2.001 -1.12 +1.00", "O5 -1.497 1.326 -0.146 -1.12 +0.87", "O6 0.113 0.075 -2.044 -1.14 +1.46", "Zn7 -1.483 -2.785 0.134 +1.33 +0.66", "Zn8 -3.156 0.162 0.114 +1.34 +0.64", "Zn9 0.192 -1.905 -2.519 +1.33 +0.48", "Zn10 -1.560 1.158 -2.504 +1.33 +0.47", "Ga11 1.760 1.056 -2.417 +1.91 +0.67", "Ga12 1.953 -2.833 0.118 +1.93 +0.24", "Zn13 3.461 0.107 0.133 +1.35 +0.65", "Ga14 -1.482 3.157 0.113 +1.93 +0.22", "Zn15 1.793 3.032 0.143 +1.35 +0.64", "O16 -3.146 -1.790 -0.251 -1.30 +0.38"]}, "references": {"Pt_Ga(-1)": "One Pt lies 0.46 Å from a 5-fold site of Ga, with 4 O at 2.03 to 2.07 Å."}, "primitive_cell_Å": ["6.6346 0.0248 0.0275", "-1.6479 2.8543 0.0000", "1.6985 0.9806 8.6074"], "supercell_matrix": [[-2, -3, 1], [0, 3, -1], [-1, -3, -1]], "nearest_image_Å": 13.2}, "run_times": ["r²SCAN relaxation in VASP, with core levels and a triplet's single point, 2 runs (168 atoms): 1,506 to 1,773 s each on 16 vCPUs (AMD EPYC).", "r²SCAN relaxation of the perfect cell in VASP, with core levels (168 atoms): 1,183 s on 16 vCPUs (AMD EPYC).", "r²SCAN single point in VASP, and its Bader charges in critic2, 3 runs (168 atoms): 760 to 901 s each on 16 vCPUs (AMD EPYC).", "r²SCAN single points without a core hole and with each, in VASP, from a semilocal warm-up, 4 runs (168 atoms): 829 to 6,100 s each on 16 vCPUs (AMD EPYC, Intel Xeon).", "HSE06 single point without a core hole, in VASP, from a semilocal warm-up, 2 runs (168 atoms): 3,023 to 3,777 s each on 16 vCPUs (AMD EPYC).", "HSE06 single point with a core hole, in VASP, from a semilocal warm-up, 2 runs (168 atoms): 2,760 to 3,017 s each on 16 vCPUs (AMD EPYC).", "PBEsol single points without a core hole and with each, in VASP, from a semilocal warm-up, 2 runs (168 atoms): 487 to 2,369 s each on 16 vCPUs (AMD EPYC).", "PBEsol single point without a core hole, in VASP, from a semilocal warm-up (168 atoms): 293 s on 16 vCPUs (AMD EPYC)."]}